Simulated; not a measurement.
{"formula": "LaSnTe3", "space_group": "C2/m", "property": "Bader charges", "method": {"name": "r²SCAN+rVV10, with Bader's analysis of the density", "program": "our DFT code", "known_error": "In our tests on over 100 crystals, our DFT code's and VASP's mean charges of an element differed by 0.01 e in the median, and by about 0.3 e at most, in perchlorates, where our DFT code's match a calculation with all the electrons."}, "notes": ["Sites are numbered by element in the order of the structure's list, and are given only where an element's atoms differ by 0.05 e or more.", "A Bader charge is not an oxidation state: in a salt it's usually smaller, and in an alloy it also counts how the atoms share the space.", "Our own script averages the atoms' charges, and gives any maximum of the density on a bond between two like atoms of a non-metal or metalloid to those atoms.", "The values leave out spin–orbit coupling."], "caution": "The crystal's structure or ground state is in some doubt; see the notes after the results.", "structure": {"cell": {"a": 18.553, "b": 4.657, "c": 8.512, "beta": 105.06}, "sites": [["La", "4i", 0.2213, 0, 0.2481], ["Sn", "4i", 0.4577, 0, 0.2993], ["Te", "4i", 0.0336, 0, 0.1686], ["Te", "4i", 0.1611, 0, 0.5731], ["Te", "4i", 0.3375, 0, 0.0135]], "relaxed_in": "r²SCAN+rVV10", "starting_structure": "a calculated one from the Alexandria database"}, "values": {"mean_charges_e": {"La": 1.71, "Sn": 0.68, "Te": -0.8}, "charges_of_unlike_sites_e": {"Te1": -0.39, "Te2": -1.07, "Te3": -0.94}, "mean_basin_volumes_Å3": {"La": 23.6, "Sn": 28.6, "Te": 41.8}}, "ground_state": {"method": "r²SCAN+rVV10", "program": "our DFT code", "energy_above_hull_meV_per_atom": 111, "magnetic_order": "none"}, "notes_on_the_results": {"notes": ["The remaining notes are on the crystal's structure and ground state.", "In r²SCAN+rVV10, a gap as narrow as this crystal's is often half the real one, or less."]}, "run_times": {"this_property": ["Our DFT code, r²SCAN+rVV10 single point with Bader charges (10 atoms, 135 k-points): 14 s on 16 vCPUs (AMD EPYC)."]}}